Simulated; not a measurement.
{"formula": "FeAl3", "space_group": "P4_2/mnm", "property": "surface energy and band edges", "of": {"face": "(1 1 1)", "termination": "half a plane of Al, with Al at 0.18 Å beneath it as cut"}, "method": {"name": "r²SCAN on a slab, with HSE06 for the band edges that are marked so", "program": "dft", "known_error": "In our tests on ten faces, ionisation energies were on average 0.4 eV off in HSE06 and 0.8 in r²SCAN, and up to 1.1 and 1.7 too low (MgO), and seven faces' affinities 0.3 and 0.4 eV off on average, and up to 0.9 and 1.2; the surface energy is untested."}, "notes": ["The slab has no spin, so any moment that Fe would take up at the face is left out.", "The band edges given are the crystal's own.", "The surface stress is rough: in our test on one face of a metal, it went from 0.8 to 1.9 N/m with the mesh and the thickness.", "The cut leaves half of one plane on each side, and a face that ends in a whole plane can have very different values.", "The cut breaks 26.6 Al–Al (2.75 to 2.97 Å), 14.8 Fe–Al (2.36 to 2.44 Å) and 1.5 Fe–Fe (2.73 Å) bonds per nm², for the two new faces together.", "The slab is bare and stoichiometric. A learned potential (PET-OMat) chose its cut and starting positions, from which r²SCAN relaxed it, with its middle held. A reconstruction may have been missed.", "The remaining notes are on the crystal's structure and ground state.", "r²SCAN puts the magnetic metals Cr, Fe and Co too low in energy beside many of their compounds, so one that has been made can seem unstable, most of all where that element is among its competing phases.", "In an intermetallic compound, boride, carbide or silicide of a transition metal, the gap in r²SCAN can be too wide as well as too narrow."], "caution": "Some of these results are doubtful; see the notes after them.", "structure": {"cell": {"a": 6.239, "c": 6.265}, "sites": [["Fe", "4f", 0.1544, 0.1544, 0], ["Al", "4c", 0, 0.5, 0], ["Al", "8j", 0.344, 0.344, 0.2628]], "relaxed_in": "r²SCAN", "starting_structure": "a calculated one from the Alexandria database", "slab": {"atoms": 160, "thickness_A": 18.0, "surface_cell": {"a": 8.82, "b": 15.32, "gamma": 90.0}}}, "values": {"surface_energy_J_per_m2": 1.87, "ionisation_energy_eV": 4.42, "electron_affinity_eV": 4.15, "ionisation_energy_hse06_eV": 4.59, "electron_affinity_hse06_eV": 3.94, "work_function_eV": 4.25, "gap_at_face_eV": 0.0, "tensile_surface_stress_averaged_over_directions_N_per_m": 1.8, "outer_atoms_move_out_from_slab_middle_A": {"Al": -0.14}}, "ground_state": {"method": "r²SCAN", "program": "dft", "energy_above_hull_meV_per_atom": 19, "magnetic_order": "none"}, "notes_on_the_results": {"notes": ["Relaxing moves Al atoms by up to 1.6 Å, so the values are of a face that has rearranged, and may no longer end as it was cut.", "The face has states of its own at the Fermi level. Moments or a larger reconstruction could open a gap and lower the energy.", "HSE06 was run on a mesh that is coarse for a slab with no gap, so its band edges are less sure.", "Another cut of this face gives 1.84 J/m², as the mean of its two sides."]}, "run_times": {"this_property": ["The learned potential PET-OMat, first guess at the structure, which DFT may not use (16 atoms): 8 s on 4 vCPUs (AMD EPYC).", "The learned potential PET-OMat, screening and relaxations of candidate slabs, 3 runs (at most 128 atoms): from 89 s (1 face) to 6.2 min (13 faces) on 16 vCPUs, summing to 10 min.", "r²SCAN single point, 21 runs: from 19 s (48 atoms, 9 k-points, cell with vacuum) to 10 min (160 atoms, 35 k-points, cell with vacuum) on 16 vCPUs (Intel Xeon), summing to 54 min.", "r²SCAN single point, 5 runs: from 13 s (16 atoms, 150 k-points) to 36 s (32 atoms, 25 k-points, cell with vacuum) on 4 vCPUs (Intel Xeon), summing to 2.2 min.", "r²SCAN single point, 3 runs (16 atoms): from 16 s (891 k-points) to 3.4 min (882 k-points) on 4 vCPUs (Intel Xeon), summing to 4.6 min.", "r²SCAN single point (48 atoms, 49 k-points, cell with vacuum): 74 s on 16 vCPUs (Intel Xeon).", "r²SCAN single point, 2 runs: 5 s (32 atoms, 504 k-points) and 5 s (96 atoms, 28 k-points, cell with vacuum) on one H100 GPU.", "r²SCAN relaxation in a fixed cell, 4 runs (cell with vacuum): from 35 s (48 atoms, 9 k-points, 7 steps) to 80 s (96 atoms, 15 k-points, 5 steps) on 16 vCPUs (AMD EPYC), summing to 3.7 min.", "r²SCAN relaxation in a fixed cell, 9 runs (cell with vacuum): from 21 s (32 atoms, 16 k-points, 5 steps) to 4.3 min (160 atoms, 15 k-points, 6 steps) on 16 vCPUs (Intel Xeon), summing to 22 min.", "HSE06 single point with band energies (16 atoms, 54 k-points, bands at 3 k-points): 22 s on 16 vCPUs (Intel Xeon).", "r²SCAN single point with band energies, 2 runs (16 atoms, bands at 1 k-point): 11 s (5×5×5 k-mesh) and 13 s (54 k-points) on 4 vCPUs (Intel Xeon).", "r²SCAN single point with band energies, 3 runs (cell with vacuum): from 26 s (48 atoms, 25 k-points, bands at 10 k-points) to 7.5 min (160 atoms, 28 k-points, bands at 14 k-points) on 16 vCPUs (Intel Xeon), summing to 15 min.", "HSE06 single point, 5 runs (cell with vacuum): from 33 s (32 atoms, 9 k-points) to 18 min (96 atoms, 6 k-points) on 16 vCPUs (Intel Xeon), summing to 32 min.", "Together these used 38 vCPU-hours and 9 s of an H100.", "These runs were for 6 cuts of its faces together."]}}